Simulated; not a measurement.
{"formula": "C20H15N3O", "space_group": "P-1", "property": "orbital make-up of the electronic states", "method": {"name": "r²SCAN+rVV10, with Löwdin's projections of the states", "program": "our DFT code", "known_error": "In our tests on 61 crystals, our DFT code and VASP agreed within 0.05 eV on a centre and 1 point on a share nine times in ten, but another choice of orbitals often changes a share by 10 to 60% of itself, and typically moves a centre by 0.1 eV, or by 0.3 for an early metal's d and 0.7 for a metal's p."}, "notes": ["Our DFT code projects the states on free atoms' orbitals, made orthogonal by Löwdin's method, and our own script averages over energy, so counts and shares are approximate.", "A shell's centre is the mean energy of the middle 80% of its filled states, over all its element's atoms, and its marks are the means around their 10% and 90% points. Its count includes its share of the bonds, so a formally empty shell has one too.", "Energies are from the valence-band top, and states are counted down to −12 eV. A shell may have gaps between its marks, so its centre is a mean and needn't be a level. Weight in a distant band can pull a mark far out, and the centre too.", "The shares of the highest filled and the lowest empty state are means over any states that are degenerate with them. Those within 0.3 eV can differ, since a flatter band nearby can outweigh that state.", "The rest of the states lies in shells that aren't named, such as most elements' outer s, or in no orbital, as between the atoms.", "The remaining notes are on the crystal's structure and ground state.", "In a crystal of molecules, the gap in r²SCAN+rVV10 was typically 35 to 45% narrower than by G₀W₀ in our tests."], "caution": "Some of these results are doubtful; see the notes after them.", "values": {"filled_shells": {"C 2p": {"electrons_per_atom": 2.8, "centre_eV": -4.8, "lower_mark_eV": -9.5, "upper_mark_eV": -1.0}, "H 1s": {"electrons_per_atom": 0.7, "centre_eV": -5.84, "lower_mark_eV": -9.8, "upper_mark_eV": -3.1}, "O 2p": {"electrons_per_atom": 4.6, "centre_eV": -3.58, "lower_mark_eV": -7.1, "upper_mark_eV": -1.3}, "N 2p": {"electrons_per_atom": 3.3, "centre_eV": -4.95, "lower_mark_eV": -10.1, "upper_mark_eV": -0.8}}, "shares_within_0.3_eV_of_the_valence_band_top_percent": {"C 2p": 65, "N 2p": 30, "O 2p": 1, "the rest": 4}, "shares_within_0.3_eV_of_the_conduction_band_bottom_percent": {"C 2p": 78, "N 2p": 11, "O 2p": 6, "H 1s": 1, "the rest": 4}, "shares_of_the_highest_filled_state_percent": {"C 2p": 65, "N 2p": 30, "O 2p": 1, "the rest": 4}, "shares_of_the_lowest_empty_state_percent": {"C 2p": 83, "N 2p": 12, "the rest": 4}}, "structure": {"cell": {"a": 8.844, "b": 9.656, "c": 10.077, "alpha": 86.02, "beta": 69.8, "gamma": 68.4}, "sites": [["C", "2i", 0.0162, 0.0839, 0.2854], ["C", "2i", 0.063, 0.7131, 0.8682], ["C", "2i", 0.0742, 0.8481, 0.8113], ["C", "2i", 0.1107, 0.5322, 0.3347], ["C", "2i", 0.109, 0.2977, 0.2557], ["C", "2i", 0.143, 0.6511, 0.9684], ["C", "2i", 0.1666, 0.9182, 0.8515], ["C", "2i", 0.1905, 0.6161, 0.3707], ["C", "2i", 0.1999, 0.3796, 0.2965], ["C", "2i", 0.2317, 0.7222, 0.0085], ["C", "2i", 0.2443, 0.8551, 0.9495], ["C", "2i", 0.3134, 0.2612, 0.7821], ["C", "2i", 0.3613, 0.5497, 0.3658], ["C", "2i", 0.3658, 0.9726, 0.3338], ["C", "2i", 0.3718, 0.3138, 0.2907], ["C", "2i", 0.3879, 0.2266, 0.6364], ["C", "2i", 0.4011, 0.178, 0.8691], ["C", "2i", 0.4411, 0.9396, 0.1876], ["C", "2i", 0.4521, 0.3991, 0.3238], ["C", "2i", 0.4521, 0.8873, 0.4221], ["H", "2i", 0.0216, 0.4163, 0.6632], ["H", "2i", 0.1219, 0.7346, 0.398], ["H", "2i", 0.1314, 0.5487, 0.014], ["H", "2i", 0.172, 0.0226, 0.8071], ["H", "2i", 0.134, 0.0737, 0.4905], ["H", "2i", 0.1901, 0.3523, 0.8265], ["H", "2i", 0.2927, 0.6749, 0.0864], ["H", "2i", 0.3158, 0.9085, 0.9811], ["H", "2i", 0.3223, 0.29, 0.5662], ["H", "2i", 0.3466, 0.2057, 0.9825], ["H", "2i", 0.3757, 1.0055, 0.1184], ["H", "2i", 0.4241, 0.6159, 0.392], ["H", "2i", 0.3946, 0.9128, 0.5358], ["H", "2i", 0.4446, 0.1969, 0.2578], ["H", "2i", 0.4138, 0.6529, 0.6828], ["O", "2i", 0.0148, 0.9685, 0.3442], ["N", "2i", 0.0241, 0.3595, 0.1712], ["N", "2i", 0.1145, 0.1596, 0.3086], ["N", "2i", 0.2114, 0.0954, 0.396]], "relaxed_in": "r²SCAN+rVV10", "starting_structure": "a measured one from the Crystallography Open Database"}, "ground_state": {"method": "r²SCAN+rVV10", "program": "our DFT code", "energy_above_hull_meV_per_atom": 212, "magnetic_order": "none"}, "notes_on_the_results": {"notes": ["What a shell has below the lowest energy that is counted, as in the 2s bands of N, O and F, is left out, so its count can be short. That limit may run through a band here, so the marks and centres of N 2p may depend on it.", "The remaining notes are on the crystal's structure and ground state.", "Its volume ends 7% smaller than in the measured structure from which it began. The calculation leaves out thermal and zero-point expansion."]}, "run_times": {"this_property": ["Our DFT code, r²SCAN+rVV10 single point with density of states (78 atoms, 36 k-points, 294-point k-mesh for the density of states): 2.6 min on 16 vCPUs (AMD EPYC)."]}}